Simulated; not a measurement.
{"formula": "Ba6As3S", "space_group": "P2_1/c", "property": "orbital make-up of the electronic states", "method": {"name": "r²SCAN+rVV10, with Löwdin's projections of the states", "program": "our DFT code", "known_error": "In our tests on 61 crystals, our DFT code and VASP agreed within 0.05 eV on a centre and 1 point on a share nine times in ten, but another choice of orbitals often changes a share by 10 to 60% of itself, and typically moves a centre by 0.1 eV, or by 0.3 for an early metal's d and 0.7 for a metal's p."}, "notes": ["Our DFT code projects the states on free atoms' orbitals, made orthogonal by Löwdin's method, and our own script averages over energy, so counts and shares are approximate.", "A shell's centre is the mean energy of the middle 80% of its filled states, over all its element's atoms, and its marks are the means around their 10% and 90% points. Its count includes its share of the bonds, so a formally empty shell has one too.", "Energies are from the Fermi level, and states are counted down to −17 eV. A shell may have gaps between its marks, so its centre is a mean and needn't be a level. Weight in a distant band can pull a mark far out, and the centre too.", "Densities of states are of both spins, and are converged to about 5%, except beside narrow peaks and in dips. Those at the Fermi level are averaged over about 0.1 eV, so beside a steep edge they take in its tail.", "The rest of the states lies in shells that aren't named, such as most elements' outer s, or in no orbital, as between the atoms. Most metals' empty p shells aren't projected on, so their neighbours' counts and shares take in part of that weight.", "The empty d shell of Ba is projected on for the shares, and not for the counts.", "The d shell of Ba is wide enough to take in part of the neighbours' states, so its weight at the Fermi level can be too high.", "These states are calculated without spin–orbit coupling, which would split Ba 5p.", "The remaining notes are on the crystal's structure and ground state.", "r²SCAN+rVV10 can give a metal moments that are too large, or that the real one lacks, and can choose the wrong order."], "caution": "The crystal's structure or ground state is in some doubt; see the notes after the results.", "values": {"filled_shells": {"Ba 5p": {"electrons_per_atom": 6.0, "centre_eV": -14.32, "lower_mark_eV": -14.7, "upper_mark_eV": -13.9}, "As 4s": {"electrons_per_atom": 1.8, "centre_eV": -9.86, "lower_mark_eV": -10.9, "upper_mark_eV": -9.7}, "As 4p": {"electrons_per_atom": 4.9, "centre_eV": -1.91, "lower_mark_eV": -2.6, "upper_mark_eV": -1.5}, "S 3p": {"electrons_per_atom": 5.5, "centre_eV": -3.82, "lower_mark_eV": -3.9, "upper_mark_eV": -3.2}}, "states_at_the_fermi_level_per_eV_per_atom": 0.33, "mean_states_per_eV_per_atom_in_ranges_from_the_fermi_level": {"−1.5 to 0 eV": 0.19, "−0.3 to 0 eV": 0.26, "0 to 0.3 eV": 0.42, "0 to 1.5 eV": 0.82}, "shares_at_the_fermi_level_percent": {"Ba 5d": 68, "As 4p": 8, "S 3p": 1, "As 4s": 1, "the rest": 21}, "states_at_the_fermi_level_per_eV_per_atom_of_its_element": {"Ba 5d": 0.38, "As 4s": 0.011, "As 4p": 0.088, "S 3p": 0.048}}, "structure": {"cell": {"a": 7.79, "b": 8.703, "c": 13.789, "beta": 123.17}, "sites": [["Ba", "4e", 0.0972, 0.0629, 0.2527], ["Ba", "4e", 0.2613, 0.6875, 0.0789], ["Ba", "4e", 0.4023, 0.187, 0.0774], ["As", "2a", 0, 0, 0], ["As", "4e", 0.3002, 0.0992, 0.7517], ["S", "2d", 0.5, 0, 0.5]], "relaxed_in": "r²SCAN+rVV10", "starting_structure": "a calculated one from the Alexandria database"}, "ground_state": {"method": "r²SCAN+rVV10", "program": "our DFT code", "energy_above_hull_meV_per_atom": 101, "magnetic_order": "ferromagnetic", "kind_of_order_is_decided_in_this_method": false}, "notes_on_the_results": {"notes": ["Within 1.5 eV of the Fermi level the density of states, per eV and atom and averaged over about 0.1 eV, is highest (1.62) at the lower end of that range. Unaveraged, it is under 0.002, as in a gap or a very light band, from about −1.28 to −0.78 eV.", "The remaining notes are on the crystal's structure and ground state.", "The magnetic order is undecided, since a rougher run with opposed spins, which are slight within the atomic spheres, ended near or below parallel spins and wasn't followed up."]}, "run_times": {"this_property": ["Our DFT code, r²SCAN+rVV10 single point with density of states, 2 runs (20 atoms, 60 k-points, 432-point k-mesh for the density of states, spin-polarised): 12 to 14 min each on 16 vCPUs (Intel Xeon).", "Of these, the runs added for the analysis of the shells (methods run: r²SCAN+rVV10) used 3.7 vCPU-hours.", "Of these, the runs added for the analysis of the Fermi level (methods run: r²SCAN+rVV10) used 3.2 vCPU-hours.", "A calculation may also rest on runs that weren't added for it."]}}